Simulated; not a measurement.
{"formula": "BaRh2In9", "space_group": "P6/mmm", "property": "Bader charges", "method": {"name": "r²SCAN, with Bader's analysis of the density", "program": "our DFT code", "known_error": "In our tests on over 100 crystals, our DFT code's and VASP's mean charges of an element differed by 0.01 e in the median, and by about 0.3 e at most, in perchlorates, where our DFT code's match a calculation with all the electrons."}, "notes": ["Sites are numbered by element in the order of the structure's list, and are given only where an element's atoms differ by 0.05 e or more.", "A Bader charge is not an oxidation state: in a salt it's usually smaller, and in an alloy it also counts how the atoms share the space.", "Our own script averages the atoms' charges, and gives any maximum of the density on a bond between two like atoms of a non-metal or metalloid to those atoms.", "Electrons between the atoms, as in an electride, count as an atom's unless the density has a maximum there."], "values": {"mean_charges_e": {"Ba": 1.29, "Rh": -1.01, "In": 0.08}, "charges_of_unlike_sites_e": {"In1": 0.28, "In2": -0.02}, "mean_basin_volumes_Å3": {"Ba": 31.5, "Rh": 20.6, "In": 24.8}}, "structure": {"cell": {"a": 8.893, "c": 4.319}, "sites": [["Ba", "1a", 0, 0, 0], ["Rh", "2c", "1/3", "2/3", 0], ["In", "3f", 0.5, 0, 0], ["In", "6m", 0.2078, 0.4156, 0.5]], "relaxed_in": "r²SCAN", "starting_structure": "a calculated one from the Alexandria database"}, "ground_state": {"method": "r²SCAN", "program": "our DFT code", "energy_above_hull_meV_per_atom": 1, "magnetic_order": "none"}, "run_times": {"this_property": ["Our DFT code, r²SCAN single point with Bader charges (12 atoms, 432 k-points): 45 s on 4 vCPUs (AMD EPYC)."]}}